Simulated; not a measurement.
{"formula": "Al2SbAs", "space_group": "P-4m2", "property": "piezoelectric response", "method": {"name": "r²SCAN+rVV10, from the Berry phases and stresses of strained cells, the Born charges and the vibrations at Γ, at 0 K, with the response to a field in r²SCAN", "program": "dft", "known_error": "In our tests of r²SCAN on three crystals like wurtzite, d₃₃ was 2 to 20% from the measured one, and a soft crystal's coefficients, or those whose electrons' and atoms' parts largely cancel, can be much further off."}, "notes": ["The coefficients are the independent ones of one domain, in Voigt's notation, with x along a and y in the plane of a and b. e is for a held strain, and d for a free crystal.", "The values leave out spin–orbit coupling.", "The remaining notes are on the crystal's structure and ground state.", "Without spin–orbit coupling, a narrow gap in r²SCAN+rVV10 of a compound of Sb, Te, Hg or Tl can be too wide as well as too narrow.", "With spin–orbit coupling a gap in r²SCAN+rVV10 is usually too narrow, so it needn't be nearer the real one than the gap without."], "caution": "Some of these results are doubtful; see the notes after them.", "structure": {"cell": {"a": 4.178, "c": 5.918}, "sites": [["Al", "2g", 0, 0.5, 0.2691], ["Sb", "1a", 0, 0, 0], ["As", "1c", 0.5, 0.5, 0.5]], "relaxed_in": "r²SCAN+rVV10", "starting_structure": "a calculated one from the Open Quantum Materials Database"}, "values": {"largest_longitudinal_e_C_per_m2": 0.1, "largest_longitudinal_d_pC_per_N": 1.0, "largest_shear_d_pC_per_N": 1.8, "size_of_hydrostatic_d_pC_per_N": 0.0, "largest_longitudinal_g_mV_m_per_N": 10.4, "largest_thickness_coupling_k2_percent": 0.1, "largest_shear_thickness_coupling_k2_percent": 0.2, "largest_clamped_film_e31f_C_per_m2": 0.09, "largest_harvesting_figure_GPa": 0.1, "e_C_per_m2": {"e15": -0.09, "e31": -0.08}, "d_pC_per_N": {"d15": -1.8, "d31": -0.9}, "elastic_constants_GPa": {"C11": 123, "C12": 25.9, "C13": 48.7, "C33": 100, "C44": 47.8, "C66": 25.9}}, "ground_state": {"method": "r²SCAN+rVV10", "program": "dft", "energy_above_hull_meV_per_atom": 37, "magnetic_order": "none"}, "notes_on_the_results": {"notes": ["The longitudinal e is largest in size along (x, y, z) = (0.82, 0.00, 0.58), at −0.10 C/m². Of that, −0.72 comes from the electrons with the atoms held, and +0.62 from the atoms' shifts, to which the vibration at 335 cm⁻¹ (78% Al and 13% As, by kinetic energy) gives +0.42.", "A plate's most nearly longitudinal thickness vibration has a coupling k² of up to 0.1%, with the plate's normal along (x, y, z) = (0.82, 0.00, 0.58). Along it, the static permittivity with the cell held is 11.1, and the stiffness against stretching is 130 GPa. A shear thickness vibration's k² is up to 0.2%, with the normal along a.", "In a film that its substrate holds in the plane, the transverse coefficient e₃₁,f, which is the charge on its faces for a stretch in the plane, is up to 0.09 C/m² in size, with the film's normal along the lattice's [110]. The harvesting figure e₃₁,f²/ε is up to 0.1 GPa, with the normal along the lattice's [110], where the film's relative permittivity is 11.0.", "In size, the largest longitudinal d is 1.0 pC/N, along (x, y, z) = (0.82, 0.00, 0.58). The largest voltage coefficient g of a plate with electrodes on its faces, which is d over the free crystal's permittivity, both along its normal, is 10.4 mV m/N, along (x, y, z) = (0.82, 0.00, 0.58). The largest shear coefficient of any cut is 1.8 pC/N in size, with the field along a, and the shear in a plane that contains the field. The crystal isn't polar, so an equal pressure on all sides gives no polarisation.", "The electrons' and the atoms' parts largely cancel, so e and the figures that follow from it are rough."]}, "run_times": {"this_property": ["r²SCAN+rVV10 finite-difference Γ-point phonons with their ground state (4 atoms, 216 k-points): 54 s on 16 vCPUs (AMD EPYC).", "r²SCAN DFPT permittivity and Born charges with their ground state (4 atoms, 216 k-points, 672-point k-mesh for the field's response in a reduced basis): 2.3 min on 4 vCPUs (AMD EPYC).", "r²SCAN+rVV10 single point with Berry-phase polarisation, 5 runs (4 atoms, 384 k-points): 16 to 27 s each on 4 vCPUs (AMD EPYC), summing to 1.8 min.", "Together these used 31 vCPU-minutes."]}}